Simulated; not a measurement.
{"material": "amorphous SiO₂/largely crystalline HfO₂ with an oxide layer of 50% Ag and 50% Sr, at 10.9×10¹⁴ cations/cm²", "family": "thinner and thicker dipole layers between amorphous silica and largely crystalline hafnia", "design": {"dopant": "Ag", "codopant": "Sr", "share": 50, "cations": 12}, "added_cations_1e14_per_cm2": {"Ag": 5.44, "Sr": 5.44}, "method": "Learned potentials made this structure. NEP89 quenched the two films, and PET-MAD relaxed them, and then, with every mass set to 25 u, melted the middle of the stack at 5000 K, held it at 3200 K for 4.5 ps, cooled it to 1400 K in 9 ps and then to 100 K, and relaxed it. r²SCAN at 500 eV (PAW, Γ point, dipole correction) then relaxed it for up to 12 steps, towards 0.12 eV/Å. Atoms tagged 0 stayed where the potentials put them, and those tagged 2 moved as one body. The undoped stacks' and crystalline oxides' values were calculated beforehand in the DFT code, with the same PAW files. A threshold shift is the vacuum step of a blank, which is the same stack with a layer of HfO₂, less this stack's. The blank's layer has as many cations as this one. What HSE06 adds to the blank is taken from a blank with eight. No cell was tested for whether bonds still join the silica to the hafnia.", "check_against_measurements": "At this dose the method failed its check. With La, Al and Y, mean shifts from the blank were 0.37 V off, where predicting no shift gives 0.29, though the three came out in the measured order. From the stack with no layer, which wasn't the check's zero, they were 0.20 V off. The measured values were interpolated or scaled from other doses, and the other elements and quantities are unchecked at this one. No measured shift was compared for Ag. Measured with Sr alone, in other stacks: the most negative of five caps of unknown dose (Kirsch et al., Applied Physics Letters, 2008), whose shifts were 0.25 to 0.6 V in size (Sivasubramani et al., VLSI Symposium 2007).", "limits": "There is no silicon channel, gate metal or fixed charge, and the layer was put at the interface by hand. The potentials have no explicit long-range electrostatics. PET-MAD's energies favour large dipoles more than r²SCAN's do, so it probably exaggerates differences between layers. The slab's free faces can set its gap. The melt's height is fixed by an assumed volume for each oxide, which the added thickness mostly repeats.", "note": "This is one small glass. Its step scatters from glass to glass by 0.6 to 1.2 V, depending on the layer, so only the mean of many is a prediction. A state's shares are as the DFT code divides it among the atoms, and another division would give other shares.", "zero_of_the_shifts": "The blank only adds HfO₂ to HfO₂, which should shift nothing, yet its vacuum step lies 0.41 ± 0.05 V from that of the stack with no layer, for an unknown cause. So the zero of these shifts is unsure by about that much, and those from the blank were mostly more negative than the measured ones.", "threshold_shift_of_all_cells_V": {"mean": -1.502, "standard_error": 0.084, "cells": 121, "mean_from_the_stack_with_no_layer": -1.075}, "r2SCAN": {"vacuum_step_hafnia_less_silica_eV": 1.28, "slab_gap_eV": 1.307, "highest_filled_state_shares": {"O": 0.95, "Si": 0.0, "Hf": 0.04, "Ag": 0.0, "Sr": 0.0}, "lowest_empty_state_shares": {"O": 0.36, "Si": 0.03, "Hf": 0.01, "Ag": 0.59, "Sr": 0.01}, "threshold_shift_V": -2.328, "largest_force_left_eV_per_angstrom": 0.107, "dopants": {"Ag": {"effective_coordination_number": 2.17, "oxygen_bond_angstrom": 2.179, "share_of_its_oxygens_on_Si": 0.7, "share_of_its_oxygens_on_Hf": 0.3}, "Sr": {"effective_coordination_number": 4.74, "oxygen_bond_angstrom": 2.499, "share_of_its_oxygens_on_Si": 0.57, "share_of_its_oxygens_on_Hf": 0.57}}, "Si_O_Si_bridges": 41, "oxygens_on_one_Si": 14, "O_O_bonds": 0}, "structure_from_the_learned_potentials": {"cell_angstrom": [10.5, 10.5, 30.0], "elements": "O O Si O O Si O O O O Si Si O Si O O Si Si Si O Si O O O Si Si O O O O Si Si O O O O Si O O O O O Si O Si Si O Si O O O O Si O O O O O O O O Si O Si Si Si O O Si O O O O O Hf O O O O O O Hf Hf Hf Hf O Hf Hf O O O O O O O Hf O Hf O O O O O O Hf O Hf Hf O O Hf O Hf O O O O O Hf Hf Hf O O Hf O O O Hf O O O Hf Hf O O Hf O O O O Hf Hf O O Ag O Ag O Sr Sr O Sr O Sr Ag O O Ag Ag Ag O Sr O Sr O", "tags": "100111001101111001110010100101000110100000010100001100010110011111110101211221212111122111112222212112211222112221221111111122221112212212112222111111111111111111111", "positions_angstrom": [[10.09, 5.405, 10.982], [4.109, 6.675, 7.405], [1.584, 4.051, 7.929], [9.228, 0.875, 11.165], [9.581, 5.999, 14.556], [1.185, 5.665, 10.612], [2.352, 7.379, 5.652], [8.678, 5.124, 7.546], [2.887, 2.021, 9.8], [8.797, 3.464, 9.627], [1.629, 8.667, 6.373], [8.389, 5.743, 15.649], [4.175, 4.093, 19.228], [1.403, 8.713, 9.55], [7.642, 1.352, 13.265], [1.655, 8.47, 7.999], [7.398, 9.168, 8.462], [3.659, 4.841, 12.288], [9.078, 1.659, 12.582], [0.848, 5.376, 17.158], [3.836, 0.393, 6.23], [2.869, 3.189, 7.461], [3.92, 5.137, 13.801], [0.127, 3.354, 7.764], [1.283, 3.8, 17.185], [7.943, 5.652, 6.182], [7.91, 9.407, 5.362], [0.056, 9.536, 9.802], [6.96, 10.434, 7.541], [1.42, 7.249, 10.281], [5.672, 6.67, 7.825], [6.789, 10.482, 5.921], [5.194, 10.15, 5.68], [2.677, 9.735, 9.901], [3.766, 3.162, 11.996], [5.534, 3.272, 6.587], [9.292, 9.783, 10.826], [0.074, 8.82, 5.885], [6.182, 8.06, 8.521], [6.534, 6.389, 6.494], [7.602, 4.289, 5.309], [2.514, 9.981, 5.978], [3.943, 3.288, 6.231], [4.751, 0.811, 10.438], [9.007, 8.393, 6.087], [6.816, 0.349, 14.314], [3.984, 0.674, 7.836], [2.973, 6.073, 6.399], [8.116, 2.613, 7.212], [3.692, 1.853, 5.476], [2.132, 5.35, 11.918], [1.659, 4.588, 9.495], [9.042, 3.619, 8.06], [3.614, 4.779, 5.577], [7.008, 1.477, 5.276], [4.774, 5.478, 11.244], [8.846, 6.849, 5.534], [2.309, 3.588, 15.923], [7.398, 5.07, 11.069], [8.65, 8.45, 7.686], [5.913, 5.393, 8.793], [3.466, 0.531, 9.362], [9.084, 3.273, 12.217], [8.882, 4.291, 11.003], [4.259, 2.417, 10.628], [5.942, 4.834, 10.306], [9.429, 8.862, 12.087], [5.527, 3.266, 10.106], [7.038, 2.917, 6.046], [7.878, 9.517, 9.955], [1.665, 5.462, 7.15], [5.353, 1.136, 14.502], [0.448, 5.975, 24.717], [9.452, 4.212, 19.121], [2.732, 4.19, 20.532], [8.088, 7.716, 22.709], [5.367, 0.721, 22.904], [9.28, 2.39, 21.041], [8.132, 2.465, 24.663], [3.771, 7.815, 19.099], [0.442, 2.475, 24.722], [5.204, 9.499, 19.326], [2.556, 7.529, 20.619], [10.251, 6.14, 18.723], [2.902, 8.211, 17.217], [0.44, 9.478, 24.724], [6.84, 4.216, 24.29], [7.755, 7.684, 20.531], [9.253, 9.562, 21.066], [7.626, 0.247, 15.69], [1.15, 8.067, 18.407], [6.856, 5.811, 20.316], [8.088, 4.214, 22.705], [8.132, 9.462, 24.669], [5.367, 4.221, 22.9], [1.59, 7.726, 24.295], [0.117, 0.723, 22.907], [2.643, 0.708, 20.623], [2.838, 7.732, 22.708], [9.209, 0.694, 18.983], [4.009, 9.52, 21.056], [8.088, 0.713, 22.71], [5.367, 7.724, 22.902], [3.932, 0.732, 19.074], [5.212, 2.343, 19.203], [0.115, 7.726, 22.908], [4.252, 2.472, 23.19], [6.838, 7.717, 24.293], [1.464, 2.468, 20.886], [1.748, 3.531, 18.716], [1.588, 0.726, 24.298], [8.137, 5.96, 24.664], [9.503, 2.47, 23.192], [2.098, 8.777, 15.417], [5.691, 2.469, 24.717], [2.883, 9.477, 24.668], [5.87, 3.073, 17.515], [4.002, 2.385, 21.087], [8.104, 4.307, 20.646], [0.048, 9.522, 19.484], [0.107, 2.344, 19.378], [6.5, 0.588, 18.937], [4.596, 9.272, 17.235], [7.83, 0.704, 20.538], [2.838, 4.224, 22.704], [2.888, 5.976, 24.659], [2.886, 2.479, 24.666], [9.505, 5.97, 23.191], [1.469, 9.316, 20.852], [9.201, 7.934, 19.072], [3.812, 5.97, 21.133], [9.501, 9.473, 23.195], [6.837, 0.716, 24.295], [6.719, 9.468, 20.872], [5.694, 5.97, 24.714], [4.255, 5.973, 23.186], [9.286, 6.07, 21.014], [0.117, 4.221, 22.906], [3.487, 6.496, 16.52], [1.231, 0.63, 19.069], [1.593, 4.224, 24.293], [4.251, 9.473, 23.193], [5.69, 9.469, 24.721], [2.838, 0.73, 22.711], [5.673, 10.056, 11.873], [6.595, 9.38, 13.611], [3.966, 10.08, 15.199], [7.596, 4.338, 15.586], [8.029, 7.305, 12.998], [1.607, 6.021, 14.858], [7.305, 6.98, 15.245], [5.031, 3.506, 15.389], [10.325, 1.284, 13.536], [7.785, 8.668, 16.962], [3.16, 1.236, 13.329], [1.43, 5.902, 20.08], [0.052, 2.714, 17.153], [5.239, 6.896, 15.428], [1.056, 2.43, 14.716], [0.904, 10.09, 14.318], [6.845, 2.67, 20.391], [5.333, 5.914, 18.443], [6.532, 7.999, 18.859], [8.1, 2.316, 16.925], [8.835, 6.216, 17.173]]}, "structure_after_r2SCAN": {"cell_angstrom": [10.5, 10.5, 30.0], "elements": "O O Si O O Si O O O O Si Si O Si O O Si Si Si O Si O O O Si Si O O O O Si Si O O O O Si O O O O O Si O Si Si O Si O O O O Si O O O O O O O O Si O Si Si Si O O Si O O O O O Hf O O O O O O Hf Hf Hf Hf O Hf Hf O O O O O O O Hf O Hf O O O O O O Hf O Hf Hf O O Hf O Hf O O O O O Hf Hf Hf O O Hf O O O Hf O O O Hf Hf O O Hf O O O O Hf Hf O O Ag O Ag O Sr Sr O Sr O Sr Ag O O Ag Ag Ag O Sr O Sr O", "tags": "100111001101111001110010100101000110100000010100001100010110011111110101211221212111122111112222212112211222112221221111111122221112212212112222111111111111111111111", "positions_angstrom": [[10.082, 5.38, 10.943], [4.109, 6.675, 7.405], [1.584, 4.051, 7.929], [9.242, 0.862, 11.206], [9.45, 6.036, 14.706], [1.17, 5.658, 10.602], [2.352, 7.379, 5.652], [8.678, 5.124, 7.546], [2.869, 2.006, 9.783], [8.789, 3.445, 9.618], [1.629, 8.667, 6.373], [8.25, 5.778, 15.799], [4.006, 4.05, 19.356], [1.387, 8.716, 9.551], [7.713, 1.363, 13.334], [1.655, 8.47, 7.999], [7.398, 9.168, 8.462], [3.626, 4.835, 12.314], [9.132, 1.651, 12.629], [0.677, 5.39, 17.295], [3.836, 0.393, 6.23], [2.869, 3.189, 7.461], [3.833, 5.108, 13.834], [0.127, 3.354, 7.764], [1.133, 3.827, 17.331], [7.943, 5.652, 6.182], [7.91, 9.407, 5.362], [0.057, 9.561, 9.796], [6.96, 10.434, 7.541], [1.393, 7.242, 10.246], [5.672, 6.67, 7.825], [6.789, 10.482, 5.921], [5.194, 10.15, 5.68], [2.679, 9.721, 9.89], [3.728, 3.16, 11.992], [5.534, 3.272, 6.587], [9.285, 9.782, 10.83], [0.074, 8.82, 5.885], [6.182, 8.06, 8.521], [6.534, 6.389, 6.494], [7.602, 4.289, 5.309], [2.514, 9.981, 5.978], [3.943, 3.288, 6.231], [4.731, 0.813, 10.462], [9.007, 8.393, 6.087], [6.84, 0.439, 14.419], [3.984, 0.674, 7.836], [2.973, 6.073, 6.399], [8.116, 2.613, 7.212], [3.692, 1.853, 5.476], [2.125, 5.351, 11.885], [1.666, 4.59, 9.48], [9.042, 3.619, 8.06], [3.614, 4.779, 5.577], [7.008, 1.477, 5.276], [4.766, 5.462, 11.271], [8.846, 6.849, 5.534], [2.191, 3.662, 16.077], [7.382, 5.016, 11.062], [8.65, 8.45, 7.686], [5.913, 5.393, 8.793], [3.466, 0.521, 9.372], [9.118, 3.259, 12.216], [8.877, 4.265, 11.004], [4.221, 2.418, 10.636], [5.92, 4.821, 10.315], [9.393, 8.804, 12.04], [5.476, 3.263, 10.084], [7.038, 2.917, 6.046], [7.884, 9.56, 9.929], [1.665, 5.462, 7.15], [5.405, 1.267, 14.585], [0.302, 5.956, 24.86], [9.268, 4.182, 19.226], [2.584, 4.187, 20.673], [7.942, 7.697, 22.852], [5.222, 0.702, 23.047], [9.138, 2.38, 21.177], [7.987, 2.445, 24.806], [3.612, 7.848, 19.207], [0.297, 2.456, 24.866], [5.072, 9.495, 19.494], [2.446, 7.541, 20.785], [10.076, 6.124, 18.9], [2.779, 8.245, 17.332], [0.295, 9.458, 24.867], [6.694, 4.196, 24.433], [7.62, 7.679, 20.693], [9.102, 9.55, 21.19], [7.654, 0.293, 15.784], [0.975, 8.157, 18.403], [6.715, 5.808, 20.492], [7.942, 4.194, 22.848], [7.987, 9.442, 24.812], [5.222, 4.202, 23.043], [1.444, 7.707, 24.438], [-0.028, 0.704, 23.05], [2.504, 0.702, 20.77], [2.692, 7.713, 22.851], [9.073, 0.695, 19.112], [3.853, 9.487, 21.195], [7.942, 0.693, 22.854], [5.222, 7.705, 23.045], [3.795, 0.708, 19.214], [5.07, 2.323, 19.356], [-0.03, 7.706, 23.051], [4.106, 2.452, 23.333], [6.693, 7.697, 24.436], [1.319, 2.47, 21.036], [1.573, 3.568, 18.869], [1.442, 0.706, 24.441], [7.992, 5.941, 24.807], [9.358, 2.451, 23.335], [2.053, 8.732, 15.446], [5.546, 2.45, 24.86], [2.738, 9.458, 24.811], [5.744, 3.07, 17.669], [3.86, 2.368, 21.216], [7.948, 4.289, 20.794], [-0.082, 9.525, 19.598], [-0.031, 2.34, 19.539], [6.373, 0.569, 19.081], [4.489, 9.292, 17.328], [7.701, 0.683, 20.688], [2.693, 4.204, 22.847], [2.743, 5.957, 24.802], [2.74, 2.46, 24.809], [9.36, 5.95, 23.334], [1.316, 9.291, 20.966], [9.064, 7.92, 19.23], [3.679, 5.958, 21.245], [9.356, 9.453, 23.338], [6.691, 0.697, 24.438], [6.561, 9.461, 21.027], [5.549, 5.95, 24.857], [4.11, 5.953, 23.329], [9.156, 6.042, 21.119], [-0.028, 4.201, 23.049], [3.354, 6.51, 16.659], [1.101, 0.648, 19.228], [1.447, 4.204, 24.436], [4.105, 9.454, 23.336], [5.544, 9.45, 24.864], [2.693, 0.711, 22.854], [5.579, 10.154, 12.023], [6.56, 9.475, 13.705], [4.019, 10.101, 15.316], [7.454, 4.377, 15.699], [7.994, 7.394, 13.198], [1.485, 6.041, 15.032], [7.179, 7.032, 15.383], [4.979, 3.626, 15.567], [10.422, 1.294, 13.522], [7.658, 8.711, 17.153], [3.224, 1.378, 13.565], [1.295, 5.958, 20.181], [-0.051, 2.705, 17.236], [5.132, 6.954, 15.629], [1.018, 2.449, 14.855], [1.066, 10.172, 14.38], [6.704, 2.656, 20.53], [5.144, 5.924, 18.682], [6.392, 7.991, 19.013], [7.988, 2.361, 17.126], [8.669, 6.233, 17.32]]}, "run_times": ["melt and quench of 2 cells with the learned potential PET-MAD, 64 runs (165 atoms): 2,866 to 7,043 s each on 4 vCPUs (AMD EPYC, Intel Xeon).", "r²SCAN relaxation, 124 runs (165 atoms): 115 to 1,288 s each on 16 vCPUs (AMD EPYC, Intel Xeon).", "HSE06 single point, 4 runs (165 atoms): 513 to 999 s each on 16 vCPUs (AMD EPYC, Intel Xeon)."]}